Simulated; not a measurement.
{"formula": "Au2PdSn", "space_group": "I-4m2", "property": "band gap", "method": {"name": "HSE06, without phonons or spin–orbit coupling", "program": "dft", "known_error": "In our tests HSE06 closed several narrow gaps, of up to 0.3 eV, and an optical one of 0.75 eV. A zero can also be false where the real crystal has a lower symmetry."}, "caution": "The crystal's structure or ground state is in some doubt; see the notes after the results.", "structure": {"cell": {"a": 4.119, "c": 8.41}, "sites": [["Au", "2a", 0, 0, 0], ["Au", "2c", 0, 0.5, 0.25], ["Pd", "2b", 0, 0, 0.5], ["Sn", "2d", 0, 0.5, 0.75]], "relaxed_in": "r²SCAN", "starting_structure": "a calculated one from the Alexandria database"}, "values": {"band_gap_eV": 0.0, "band_gap_with_spin_orbit_eV": null}, "ground_state": {"method": "r²SCAN", "program": "dft", "energy_above_hull_meV_per_atom": 85, "band_gap_eV": 0.0, "band_gap_with_spin_orbit_eV": 0.0, "magnetic_order": "none"}, "notes_on_the_results": {"notes": ["HSE06 with spin–orbit coupling wasn't run, since so plain a metal would have no gap with it either.", "The remaining notes are on the crystal's structure and ground state.", "The crystal's relaxation moved far from the starting structure."]}, "run_times": {"this_property": ["HSE06 single point with band energies (4 atoms, 245 k-points, bands at 6 k-points): 14 s on 16 vCPUs (AMD EPYC)."]}}